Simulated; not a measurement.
{"material": "A free film of non-polar orthorhombic (Pbcn) Hf0.5Zr0.5O2 with (011) faces, 8 layers of cations thick, at its crystal's own lattice, with 3 × (H2O taken up) on each face of the cell", "series": ["A free film of non-polar orthorhombic (Pbcn) Hf0.5Zr0.5O2 with (011) faces, 8 layers of cations thick, at its crystal's own lattice, with both faces ended alike. What changes is the ending.", "A free film of Hf0.5Zr0.5O2 with faces that come from the fluorite cube's {110}, 8 layers of cations thick, at its crystal's own lattice, with 3 × (H2O taken up) on each face of the cell. What changes is the phase and its face.", "A free film of a compound in the phase non-polar orthorhombic (Pbcn) with (011) faces, 8 layers of cations thick, at its crystal's own lattice, with 3 × (H2O taken up) on each face of the cell. What changes is the compound.", "A free film of non-polar orthorhombic (Pbcn) Hf0.5Zr0.5O2 with (011) faces, 8 layers of cations thick, at its crystal's own lattice, with n × (H2O taken up) on each face of the cell. What changes is the number n."], "method": "Plane-wave PAW DFT in VASP 6.6.1, with static nuclei and a 600 eV cutoff, on a neutral periodic film of Zr8Hf8O38H12 with 14 Å of vacuum and a dipole correction. It was cut from the crystal's r²SCAN+rVV10 structure (indexed on a cell of 4.949, 5.694 and 5.209 Å at 90.0°, 90.0° and 90.0°), with a face of 4.949 × 7.717 Å at 90.0°. Hf and Zr fill alternate planes, which cross the film. Energies are on a 2×1 k-mesh that is shifted off Γ. Levels are on a 2×2 one with Γ, which can miss a band's edge, and so are HSE06's energies, as differences from r²SCAN+rVV10's. One-shot HSE06 is HSE06's energy and levels on r²SCAN+rVV10's orbitals, without self-consistency. There is no vibrational energy, substrate or electrode. The learned potential PET-MAD, with an electrostatic term of ours, relaxed 1798 arrangements of a face on 2 cuts of the crystal, with the inside held, and then 64 whole films. It also relaxed 6 starts made from the forms that like films take at another thickness or strain, in a smaller cell or in a like compound, or from its own with Hf and Zr exchanged. With steps from PET-MAD, r²SCAN+rVV10 relaxed 5 structures, and this is the lowest that keeps the phase. The others ended +0.12, +0.17, +0.21 and +0.26 eV from it. No larger cell was searched, and no other phase unless this film or a like one fell into it. Every atom was free, with no symmetry. The other functionals' values are single points on that structure and on its crystal's. By our own marks, a film keeps its phase if at most a twentieth of its middle layers' bonds break, as few are new, and as vectors they lie within 0.35 Å of the crystal's on average. A bond that moves by over 1.2 Å counts as broken.", "known_errors": ["r²SCAN+rVV10's adsorption energies of water, with no vibrations, against 10 heats measured on oxides' powders: 39% off on average (our mark is 25%), and 10 are too large in size; the changes between them are 59% off (mark 50%), and 26 of 33 go the right way. This missed our marks.", "r²SCAN+rVV10's adsorption energies of water and ammonia, with no vibrations, against 6 from thermal desorption off single faces of TiO2 and MgO: 24% off on average (our mark is 25%), and 5 are too large in size; the changes between them are 40% off (mark 50%), and 6 of 6 go the right way. This met our marks.", "r²SCAN+rVV10's surface energies with water, against 7 measured on powders: 62% off on average (our mark is 25%), and 0 are too large in size; the changes between them are 92% off (mark 50%), and 13 of 17 go the right way. This missed our marks.", "The crystals' ionisation energies in HSE06, one-shot or self-consistent, against 9 from photoemission on oxides and GaN: 7% off on average (our mark is 10%), and 3 are too large in size; the changes between them are 71% off (mark 50%), and 24 of 27 go the right way. This missed our marks.", "A search with twice the effort, from another seed, found a lower form, by over 0.02 J/m², in 3 of 34 films with an ending or moved ions that keep their phase. The largest gain was 0.09 J/m², or 8% of their mean surface energy.", "The records give the forms so found, but a film with no such start may have missed as much.", "With hydrogen on the faces, the levels depend on which of several nearly tied arrangements is lowest. In 33 of our first 94 watered films with several forms, those within 0.1 eV of each other differed by over 0.5 eV in the vacuum's step, and by up to 1.9 eV, or 30% of an ionisation energy.", "In PBEsol, Quantum ESPRESSO's energies for each area differ from VASP's by 1.1% on average, in 82 of our bare films.", "On average over the 306 of our bare Hf0.5Zr0.5O2 films that had both, one-shot HSE06 differs from self-consistent HSE06 by 0.2% in the energy for each area, +0.05 eV (+0.6%) in the ionisation energy and +0.13 eV (+2.4%) in the gap."], "thickness_at_the_crystal's_density_nm": 1.54, "r²SCAN+rVV10_phase": "Of the 66 bonds that its middle has as cut, it has broken 0, and it has made 0 new. As vectors they lie 0.04 Å from the crystal's. The coordination there is 5.8. So it keeps its phase.", "energies": {"about": "The film's energy over that of its crystal and the gases, for the area of its two faces, so it's their mean. The cell takes up 6 H2O, as free molecules at 0 K.", "surface_energy_J_per_m2": {"r²SCAN+rVV10": -0.158, "r²SCAN": -0.197, "PBEsol": -0.26, "LDA": -0.54, "one-shot HSE06": -0.089}, "the_compound's_usual_phase": "monoclinic (P2₁/c)", "the_film's_energy_over_that_phase's_crystal_and_the_gases_meV_per_cation": {"r²SCAN+rVV10": 84.8, "r²SCAN": 48.8, "PBEsol": 68.6, "LDA": 33.4, "one-shot HSE06": 55.5}, "its_own_crystal's_part_of_that_meV_per_cation": {"r²SCAN+rVV10": 131.9, "r²SCAN": 107.4, "PBEsol": 146.2, "LDA": 194.4, "one-shot HSE06": 82.2}, "coverage": "7.85 × (H2O taken up) per nm²", "energy_of_the_change_from_the_bare_film_eV": {"for": "each (H2O taken up)", "r²SCAN+rVV10": -1.67, "r²SCAN": -1.534, "PBEsol": -1.466, "LDA": -1.838, "one-shot HSE06": -1.345, "methods_agree_on_the_sign": "yes"}}, "r²SCAN+rVV10_stress": {"about": "The film's stress beyond its crystal's, as the mean of its two faces. It's positive where a face would shrink, and x is along the cell's first axis.", "surface_stress_N_per_m": {"xx": 1.31, "yy": 0.23, "xy": -0.03}}, "levels_eV": {"the_top's_vacuum_over_the_bottom's": {"r²SCAN+rVV10": 0.22, "r²SCAN": 0.22, "PBEsol": 0.2, "LDA": 0.19}, "about_the_edges": "Against the vacuum beside each face. The film's own edges are its last filled and first empty levels, wherever in the film they lie. The crystal's edges are those of the bulk, placed by the mean potential at the middle layers' cations, so they leave out surface states and confinement.", "the_film's_own_edges": {"r²SCAN+rVV10": {"top": {"ionisation_energy": 7.39, "electron_affinity": 2.56}, "bottom": {"ionisation_energy": 7.17, "electron_affinity": 2.34}, "gap": 4.83}, "one-shot HSE06": {"top": {"ionisation_energy": 8.15, "electron_affinity": 2.06}, "bottom": {"ionisation_energy": 7.94, "electron_affinity": 1.84}, "gap": 6.09}}, "the_crystal's_edges": {"r²SCAN+rVV10": {"top": {"ionisation_energy": 7.53, "electron_affinity": 2.34}, "bottom": {"ionisation_energy": 7.31, "electron_affinity": 2.12}, "gap": 5.19}, "one-shot HSE06": {"top": {"ionisation_energy": 8.29, "electron_affinity": 1.88}, "bottom": {"ionisation_energy": 8.07, "electron_affinity": 1.66}, "gap": 6.41}}, "change_in_the_crystal's_ionisation_energy_from_the_bare_film_as_the_faces'_mean": {"r²SCAN+rVV10": -0.44, "one-shot HSE06": -0.43, "methods_agree_on_the_sign": "yes"}}, "r²SCAN+rVV10_structure": {"about": "Coordinations are Hoppe's effective ones, with their weighted bond lengths. An anion's charge is Bader's, with its hydrogens'. A face's anions are those down to 1.2 Å under its outer layer of cations. As cut, each layer has cations at more than one height, and the spacings are between the layers' mean heights, not between single planes.", "space_group_within_0.05_A": "P1", "its_cut_leaves_two_like_faces": true, "the_crystal": {"coordination": 5.8, "bond_A": 2.089, "bader_charge_e": 2.68, "anions": ["8 O on 3 cations at 2.10 Å, -1.34 e"]}, "layers_of_cations_from_the_top": {"coordination": [5.8, 5.8, 5.8, 5.8, 5.8, 5.8, 5.8, 5.7], "bond_A": [2.09, 2.089, 2.091, 2.09, 2.09, 2.091, 2.09, 2.089], "bader_charge_e": [2.69, 2.68, 2.68, 2.68, 2.68, 2.68, 2.68, 2.69]}, "spacings_between_them_A": [1.946, 1.925, 1.927, 1.932, 1.918, 1.932, 1.947], "their_changes_from_the_crystal's_percent": [1.3, 0.2, 0.3, 0.5, -0.2, 0.5, 1.3], "each_face's_anions_and_any_foreign_ones_inside": {"top": ["1 O on 2 cations at 1.98 Å, -1.28 e", "2 O on 3 cations at 2.11 Å, -1.34 e", "2 OH on 1 cation at 2.07 Å, -0.68 e", "2 OH on 2 cations at 2.16 Å, -0.70 e", "1 OH2 on 1 cation at 2.17 Å, +0.02 e"], "bottom": ["1 O on 2 cations at 1.99 Å, -1.28 e", "2 O on 3 cations at 2.11 Å, -1.35 e", "2 OH on 1 cation at 2.07 Å, -0.68 e", "2 OH on 2 cations at 2.16 Å, -0.70 e", "1 OH2 on 1 cation at 2.20 Å, +0.01 e"]}, "cell_A": [[4.949, 0.0, 0.0], [0.0, 7.717, 0.0], [0.0, 0.0, 31.8]], "fractional_positions": {"H": "0.0355 0.0675 0.7796; 0.1834 0.2583 0.7766; 0.8419 0.8260 0.7761; 0.2251 0.5660 0.7542; 0.5647 0.3644 0.7428; 0.5870 0.6262 0.7103; 0.4097 0.9104 0.2909; 0.4313 0.1697 0.2595; 0.7744 0.9703 0.2479; 0.8168 0.2699 0.2250; 0.1475 0.7079 0.2243; 0.9643 0.4599 0.2204", "O": "0.2142 0.1321 0.7790; 0.7799 0.9435 0.7737; 0.2393 0.4461 0.7458; 0.7078 0.2773 0.7371; 0.2675 0.8292 0.7225; 0.7801 0.6160 0.7058; 0.2659 0.1693 0.6865; 0.7309 0.9893 0.6800; 0.2194 0.5600 0.6601; 0.7242 0.3378 0.6447; 0.2312 0.9033 0.6249; 0.7727 0.7225 0.6187; 0.2783 0.2904 0.5994; 0.7783 0.0640 0.5833; 0.2777 0.6296 0.5649; 0.7310 0.4500 0.5584; 0.2253 0.0180 0.5391; 0.7249 0.7911 0.5221; 0.2242 0.3570 0.5040; 0.7698 0.1779 0.4977; 0.2739 0.7448 0.4789; 0.7768 0.5176 0.4620; 0.2755 0.0844 0.4436; 0.7290 0.9057 0.4370; 0.2226 0.4724 0.4174; 0.7204 0.2457 0.4012; 0.2189 0.8119 0.3833; 0.7593 0.6330 0.3773; 0.2729 0.1986 0.3568; 0.7800 0.9755 0.3406; 0.2763 0.5462 0.3217; 0.7424 0.3683 0.3153; 0.2181 0.9210 0.2966; 0.7312 0.7077 0.2776; 0.2871 0.2556 0.2654; 0.7614 0.0905 0.2560; 0.2168 0.5924 0.2274; 0.7866 0.3960 0.2209", "Hf": "0.4987 0.0322 0.7331; 0.0188 0.7967 0.6739; 0.5028 0.5245 0.6138; 0.0022 0.2514 0.5529; 0.4996 0.9793 0.4924; 0.0001 0.7071 0.4322; 0.4956 0.4286 0.3706; 0.9957 0.1645 0.3084", "Zr": "0.0041 0.3669 0.6935; 0.5034 0.1021 0.6302; 0.9992 0.8232 0.5693; 0.5013 0.5509 0.5089; 0.9975 0.2786 0.4480; 0.4971 0.0048 0.3875; 0.9765 0.7315 0.3276; 0.5028 0.5027 0.2674"}}, "notes_on_the_results": {"doubts": ["The bare film that its change counts from lies on another cut of the crystal, so that change includes rearranging the film from one cut to the other."]}, "run_times": ["a crystal's r²SCAN+rVV10 relaxation in VASP, with steps from PET-MAD, 2 runs (12 atoms): 255 to 406 s each on 16 vCPUs (AMD EPYC).", "a search of the faces with the learned potential PET-MAD, 6 runs (48 to 66 atoms): 368 to 902 s each on 16 vCPUs (AMD EPYC, Intel Xeon).", "a film's r²SCAN+rVV10 relaxation in VASP, with steps from PET-MAD, 6 runs (48 to 66 atoms): 623 to 884 s each on 16 vCPUs (AMD EPYC, Intel Xeon).", "relaxations with the learned potential PET-MAD, 5 runs (48 to 66 atoms): 31 to 63 s each on 8 vCPUs (AMD EPYC, Intel Xeon).", "a film's single points in VASP, in r²SCAN+rVV10, r²SCAN, PBEsol and the LDA, with Bader's charges by critic2, 2 runs (48 to 66 atoms): 837 to 1,123 s each on 16 vCPUs (AMD EPYC, Intel Xeon).", "a film's one-shot HSE06 single point in VASP, after one in r²SCAN+rVV10, 2 runs (48 to 66 atoms): 1,046 to 1,199 s each on 16 vCPUs (AMD EPYC).", "a crystal's single points in VASP, in r²SCAN+rVV10, r²SCAN, PBEsol and the LDA, with Bader's charges by critic2 (12 atoms): 188 s on 8 vCPUs (AMD EPYC).", "a crystal's one-shot HSE06 single point in VASP, after one in r²SCAN+rVV10, 3 runs (12 atoms): 189 to 210 s each on 8 vCPUs (AMD EPYC).", "a crystal's single points in VASP, in r²SCAN+rVV10, r²SCAN, PBEsol and the LDA, with Bader's charges by critic2, 2 runs (12 atoms): 199 to 322 s each on 16 vCPUs (AMD EPYC, Intel Xeon).", "a film's HSE06 single point in VASP, after one in r²SCAN+rVV10 (48 atoms): 4,391 s on 32 vCPUs (Intel Xeon).", "a crystal's HSE06 single point in VASP, after one in r²SCAN+rVV10 (12 atoms): 634 s on 16 vCPUs (Intel Xeon).", "a molecule's r²SCAN+rVV10 relaxation in VASP, and its single points in the other functionals (3 atoms): 457 s on 16 vCPUs (AMD EPYC)."]}